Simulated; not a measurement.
{"formula": "Nb2Ru5Ir", "space_group": "Pbam", "property": "plasma frequency and Fermi velocity", "method": {"name": "r²SCAN", "program": "The DFT code and BoltzTraP2 26.3.1", "known_error": "In our tests on 28 metals, its plasma frequencies missed the measured ones by 13% in the median and were mostly too high, most of all in the magnets Fe and FeSn, at 1.7 and 2.6 times the measured."}, "notes": ["BoltzTraP2 interpolated the bands from 15004 irreducible k-points. The sums over the Fermi surface are at 300 K, without spin–orbit coupling. The plasma frequency is Drude's, unscreened. All electrons are taken to have one mean free path λ, which isn't calculated. Correlations that make electrons heavier are left out."], "values": {"plasma_frequency_eV": 6.25, "rms_fermi_velocity_1e5_m_per_s": 4.7, "resistivity_times_mean_free_path_1e-16_ohm_m2": 6.54, "lowest_plasma_frequency_eV": 5.99, "highest_plasma_frequency_eV": 6.57, "resistivity_times_mean_free_path_along_best_axis_1e-16_ohm_m2": 5.94, "resistivity_times_mean_free_path_along_worst_axis_1e-16_ohm_m2": 7.16}, "structure": {"cell": {"a": 5.478, "b": 10.962, "c": 3.878}, "sites": [["Nb", "4g", 0.2485, 0.1266, 0], ["Ru", "2b", 0, 0, 0.5], ["Ru", "4g", 0.2482, 0.8749, 0], ["Ru", "4h", 0.0008, 0.2512, 0.5], ["Ir", "2d", 0, 0.5, 0.5]], "relaxed_in": "r²SCAN", "starting_structure": "a calculated one from the Alexandria database"}, "ground_state": {"method": "r²SCAN", "program": "dft", "energy_above_hull_meV_per_atom": 27, "magnetic_order": "none"}, "notes_on_the_results": {"notes": ["The plasma frequency is 6.57 eV along c, 6.18 along a and 5.99 along b, with a root mean square of 6.25. On their own k-mesh, these sums have 0.99 states per eV and atom at the Fermi level.", "The resistivity times λ is 5.94 × 10⁻¹⁶ Ω m² along c, 6.65 along a and 7.16 along b, with a harmonic mean of 6.54."]}, "run_times": {"this_property": ["r²SCAN single point with band energies, 50 runs (16 atoms, 180 k-points): from 20 s (bands at 64 k-points) to 83 s (bands at 653 k-points) on 16 vCPUs, summing to 45 min.", "BoltzTraP2, band interpolation and Boltzmann transport, 5 runs (16 atoms, 18 bands): from 4 s (64 irreducible k-points) to 43 s (2,699 irreducible k-points) on 4 vCPUs (Intel Xeon), summing to 70 s.", "BoltzTraP2, band interpolation and Boltzmann transport, 2 runs (16 atoms, 18 bands): 3.4 min (7,344 irreducible k-points) and 20 min (15,004 irreducible k-points) on 32 vCPUs.", "Together these used 24 vCPU-hours."]}}